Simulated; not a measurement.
{"formula": "Ag2CdSnS4", "space_group": "Pc", "property": "surface energy and band edges", "of": {"face": "(0 0 1)", "terminations": ["AgSnS2, with AgCdS2 at 2.05 Å beneath it as cut", "AgCdS2, with AgSnS2 at 2.05 Å beneath it as cut"]}, "method": {"name": "r²SCAN+rVV10 on a slab", "program": "dft"}, "notes": ["The cut breaks 4.2 Ag–S (2.54 to 2.57 Å), 2.1 Cd–S (2.52 Å) and 2.1 Sn–S (2.41 Å) bonds per nm², for the two new faces together.", "The slab's two sides differ, so its energy and stress are their means, and any pair of numbers is in the order of the terminations.", "The slab is bare and stoichiometric. A learned potential (PET-OMat) chose its cut.", "The values leave out spin–orbit coupling.", "The remaining notes are on the crystal's structure and ground state.", "r²SCAN+rVV10 puts Cu's and Ag's filled d levels too high, so such a compound's gap is typically 0.6 to 1.1 eV too narrow, and can close."], "caution": "Some of these results are doubtful; see the notes after them.", "values": {"mean_surface_energy_J_per_m2": null, "ionisation_energy_eV": null, "electron_affinity_eV": null}, "structure": {"cell": {"a": 6.73, "b": 7.037, "c": 10.608, "beta": 129.5}, "sites": [["Ag", "2a", 0, 0.1566, 0], ["Ag", "2a", 0.2629, 0.3293, 0.7515], ["Cd", "2a", 0.7474, 0.324, 0.2448], ["Sn", "2a", 0.4981, 0.1742, 0.4981], ["S", "2a", 0.1353, 0.3306, 0.2552], ["S", "2a", 0.3736, 0.1474, 0.9961], ["S", "2a", 0.6271, 0.3324, 0.7421], ["S", "2a", 0.8579, 0.1781, 0.5]], "relaxed_in": "r²SCAN+rVV10", "starting_structure": "a calculated one from the Open Quantum Materials Database", "slab": {"atoms": 48, "thickness_A": 24.6, "surface_cell": {"a": 6.73, "b": 7.04, "gamma": 90.0}}}, "ground_state": {"method": "r²SCAN+rVV10", "program": "dft", "energy_above_hull_meV_per_atom": 6, "magnetic_order": "none"}, "notes_on_the_results": {"notes": ["As cut, the slab has an electric field inside, from a polar cut or from charge that passes between its sides, and it wasn't relaxed. Another termination of this face needn't have one. Such a field tilts a slab's levels, and makes its energy depend on its thickness. So its figures are unreliable, and none is given as a value."], "on_the_method": {"known_error": "None applies, since it gives no value."}}, "run_times": {"this_property": ["The learned potential PET-OMat, first guess at the structure, which DFT may not use (16 atoms): 16 s on 4 vCPUs (AMD EPYC).", "The learned potential PET-OMat, screening and relaxations of candidate slabs, 5 runs (at most 128 atoms): from 27 s (1 face) to 8.1 min (16 faces) on 16 vCPUs, summing to 15 min.", "r²SCAN+rVV10 relaxation in a fixed cell, 2 runs (12 k-points, cell with vacuum, 5 steps): 35 s (32 atoms) and 60 s (48 atoms) on 16 vCPUs (AMD EPYC).", "r²SCAN+rVV10 single point, 25 runs: from 13 s (16 atoms, 100 k-points) to 3.4 min (48 atoms, 72 k-points, cell with vacuum) on 16 vCPUs (AMD EPYC), summing to 30 min.", "r²SCAN+rVV10 single point (32 atoms, 6 k-points, cell with vacuum): 36 s on 4 vCPUs (AMD EPYC).", "r²SCAN+rVV10 single point with band energies (48 atoms, 20 k-points, bands at 20 k-points, cell with vacuum): 93 s on 16 vCPUs (AMD EPYC).", "r²SCAN+rVV10 single point with band energies (16 atoms, 54 k-points, bands at 1 k-point): 26 s on 4 vCPUs (AMD EPYC).", "HSE06 single point (16 atoms, 54 k-points): 37 s on 32 vCPUs (AMD EPYC).", "HSE06 single point (32 atoms, 6 k-points, cell with vacuum): 99 s on 16 vCPUs (AMD EPYC).", "Together these used 14 vCPU-hours.", "These runs were for 8 cuts of its faces together."]}}